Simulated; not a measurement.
{"formula": "Pt2Te", "space_group": "C2/m", "property": "band gap", "method": {"name": "HSE06, without phonons or spin–orbit coupling, but for the values that name the coupling", "program": "dft", "known_error": "In our tests HSE06 closed several narrow gaps, of up to 0.3 eV, and an optical one of 0.75 eV. A zero can also be false where the real crystal has a lower symmetry."}, "notes": ["The calculation keeps the crystal's symmetry, so it could miss a gap that needs orbitals or charges to order, or atoms to pair."], "structure": {"cell": {"a": 11.647, "b": 3.826, "c": 5.274, "beta": 99.16}, "sites": [["Pt", "4i", 0.0176, 0, 0.2576], ["Pt", "4i", 0.3181, 0, 0.672], ["Te", "4i", 0.3636, 0, 0.1945]], "relaxed_in": "r²SCAN", "starting_structure": "a calculated one from the Alexandria database"}, "values": {"band_gap_eV": 0.0, "band_gap_with_spin_orbit_eV": 0.0}, "ground_state": {"method": "r²SCAN", "program": "dft", "energy_above_hull_meV_per_atom": 75, "band_gap_eV": 0.0, "band_gap_with_spin_orbit_eV": 0.0, "magnetic_order": "none"}, "notes_on_the_results": {"notes": ["When HSE06 is made self-consistent with spin–orbit coupling, there is still no gap."]}, "run_times": {"this_property": ["HSE06 single point with band energies (6 atoms, 128 k-points, bands at 9 k-points): 19 s on 16 vCPUs (AMD EPYC).", "HSE06 single point (6 atoms, 128 k-points): 15 s on 16 vCPUs (AMD EPYC).", "r²SCAN+SOC single point with band energies (6 atoms, 240 k-points, with a search for the band edges over many further k-points): 19 s on 16 vCPUs (AMD EPYC).", "HSE06+SOC single point with band energies (6 atoms, 128 k-points, bands at 2 k-points): 2.4 min on 16 vCPUs (AMD EPYC).", "Together these used 52 vCPU-minutes."]}}